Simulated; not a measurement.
{"material": "amorphous SiO₂/largely crystalline HfO₂ with an oxide layer of 75% Nb and 25% Ba", "family": "dipole layers between amorphous silica and largely crystalline hafnia", "design": {"dopant": "Nb", "codopant": "Ba", "share": 25}, "added_cations_1e14_per_cm2": {"Ba": 1.81, "Nb": 5.44}, "method": "Learned potentials made this structure. NEP89 quenched the two films, and PET-MAD relaxed them, and then, with every mass set to 25 u, melted the middle of the stack at 5000 K, held it at 3200 K for 4.5 ps, cooled it to 1400 K in 9 ps and then to 100 K, and relaxed it. r²SCAN at 500 eV (PAW, Γ point, dipole correction) then relaxed it for up to 12 steps, towards 0.12 eV/Å. Atoms tagged 0 stayed where the potentials put them, and those tagged 2 moved as one body. The undoped stacks' and crystalline oxides' values were calculated beforehand in the DFT code, with the same PAW files. A threshold shift is the vacuum step of a blank, which is the same stack with a layer of HfO₂, less this stack's.", "check_against_measurements": "This method missed its check: for six elements, differences between mean shifts were 0.32 V off, where 0.25 was allowed and predicting no change gives 0.44. That supports a large change's direction, and not its size. The other quantities are unchecked. No measured shift was compared for Ba. No measured shift was compared for Nb.", "limits": "There is no silicon channel, gate metal or fixed charge, and the layer was put at the interface by hand. The potentials have no explicit long-range electrostatics. PET-MAD's energies favour large dipoles more than r²SCAN's do, so it probably exaggerates differences between layers. The slab's free faces can set its gap. The melt's height is fixed by an assumed volume for each oxide, which the added thickness mostly repeats.", "note": "This is one small glass. Its step scatters from glass to glass by 0.6 to 1.2 V, depending on the layer, so only the mean of many is a prediction. A state's shares are as the DFT code divides it among the atoms, and another division would give other shares.", "zero_of_the_shifts": "The blank only adds HfO₂ to HfO₂, which should shift nothing, yet its vacuum step lies 0.26 ± 0.05 V from that of the stack with no layer, for an unknown cause. So the zero of these shifts is unsure by about that much, and those from the blank were mostly more negative than the measured ones.", "threshold_shift_of_all_cells_V": {"mean": -0.672, "standard_error": 0.066, "cells": 127, "mean_from_the_stack_with_no_layer": -0.406}, "r2SCAN": {"vacuum_step_hafnia_less_silica_eV": -0.889, "slab_gap_eV": 3.168, "highest_filled_state_shares": {"Si": 0.03, "O": 0.94, "Hf": 0.01, "Nb": 0.0, "Ba": 0.01}, "lowest_empty_state_shares": {"Si": 0.0, "O": 0.33, "Hf": 0.02, "Nb": 0.65, "Ba": 0.01}, "threshold_shift_V": -0.507, "largest_force_left_eV_per_angstrom": 0.112, "dopants": {"Ba": {"effective_coordination_number": 4.09, "oxygen_bond_angstrom": 2.666, "share_of_its_oxygens_on_Si": 0.6, "share_of_its_oxygens_on_Hf": 0.2}, "Nb": {"effective_coordination_number": 4.63, "oxygen_bond_angstrom": 1.909, "share_of_its_oxygens_on_Si": 0.29, "share_of_its_oxygens_on_Hf": 0.42}}, "Si_O_Si_bridges": 43, "oxygens_on_one_Si": 10, "O_O_bonds": 0}, "structure_from_the_learned_potentials": {"cell_angstrom": [10.5, 10.5, 30.0], "elements": "Si O O Si O O O O O O O O O O Si O O O O Si O Si O Si O O O Si O O Si O Si Si O O O O O Si O O Si Si Si Si Si O O O O O O Si Si O O O Si Si Si Si O O O O O O Si Si O O O O Hf O O Hf Hf O O Hf O O O O O Hf Hf O O Hf Hf O O Hf O O O O O Hf O O O Hf Hf Hf O O Hf O O O Hf O O O O O O O O Hf O Hf Hf Hf Hf O O O O O O O O Hf Hf Hf Hf O O O O O O O O O Nb Nb O O O Nb O Ba Nb O Ba O O O O O Nb Nb O", "tags": "1001111100110100100000001010110110011001000101000001100100111100111110012212212222211111122211212111212122211212122211221122112121112212122211111111111111111111111111111", "positions_angstrom": [[5.711, 5.433, 10.011], [6.033, 1.217, 6.431], [3.886, 8.082, 8.747], [6.807, 3.466, 12.018], [1.236, 1.081, 11.995], [9.507, 6.574, 10.87], [10.29, 0.12, 10.027], [7.134, 6.187, 10.183], [4.447, 2.524, 8.157], [1.002, 2.716, 5.394], [2.902, 2.754, 12.836], [7.623, 2.168, 11.417], [8.086, 0.843, 8.116], [1.362, 7.623, 9.824], [3.244, 1.565, 8.687], [6.092, 9.52, 7.963], [1.178, 5.992, 12.015], [9.304, 9.105, 8.165], [6.905, 5.936, 6.159], [1.547, 9.244, 5.998], [5.449, 5.414, 8.41], [9.769, 4.477, 8.626], [0.288, 3.91, 7.526], [2.596, 6.413, 6.121], [6.497, 0.154, 12.588], [10.462, 9.365, 5.718], [7.855, 10.168, 10.394], [6.982, 0.121, 7.133], [5.374, 8.41, 12.628], [5.869, 3.994, 10.749], [2.14, 1.703, 6.009], [8.016, 4.646, 12.186], [4.463, 7.117, 12.258], [4.805, 9.402, 8.934], [7.857, 9.764, 6.065], [8.845, 4.053, 9.884], [4.659, 6.134, 13.523], [8.753, 5.523, 7.936], [1.642, 5.239, 5.523], [2.82, 1.524, 11.842], [5.622, 3.816, 6.258], [9.032, 7.354, 6.102], [8.516, 5.862, 6.372], [7.79, 0.609, 11.732], [4.952, 2.414, 6.607], [0.104, 10.48, 11.652], [9.152, 8.893, 6.53], [4.192, 6.049, 6.101], [2.104, 0.169, 5.457], [2.278, 7.878, 5.416], [9.487, 4.816, 5.511], [2.965, 1.853, 10.247], [8.735, 0.908, 18.588], [5.515, 5.344, 6.774], [2.284, 7.912, 8.498], [5.238, 9.645, 10.436], [2.138, 6.531, 7.676], [2.01, 1.713, 7.645], [8.911, 10.328, 9.168], [8.39, 1.224, 17.017], [0.588, 6.358, 10.506], [8.39, 5.4, 10.793], [3.814, 0.082, 8.525], [1.738, 9.137, 7.601], [0.554, 5.1, 9.525], [9.243, 0.414, 12.457], [4.66, 6.329, 10.855], [3.872, 0.324, 12.333], [5.187, 9.889, 12.016], [0.465, 4.179, 5.936], [3.65, 2.209, 5.659], [3.018, 7.832, 12.126], [7.226, 10.111, 24.54], [1.978, 3.1, 24.557], [7.445, 8.258, 20.413], [1.978, 10.104, 24.545], [4.421, 6.597, 24.606], [2.373, 8.379, 20.532], [5.85, 3.1, 23.066], [9.665, 3.104, 24.603], [7.225, 3.107, 24.533], [0.605, 10.105, 23.073], [9.667, 6.607, 24.597], [0.539, 5.059, 15.382], [7.732, 10.42, 16.348], [8.656, 6.527, 20.639], [0.921, 3.096, 20.916], [4.78, 3.097, 19.462], [4.676, 6.545, 19.112], [1.978, 6.607, 24.556], [4.421, 3.095, 24.601], [0.607, 3.106, 23.082], [2.135, 4.781, 20.487], [0.83, 6.551, 20.953], [9.99, 4.855, 22.788], [4.736, 10.336, 19.238], [2.014, 8.352, 22.594], [1.004, 0.832, 18.709], [6.068, 9.886, 20.752], [8.24, 7.648, 16.231], [7.262, 8.354, 22.588], [10.181, 6.698, 19.213], [9.989, 8.356, 22.782], [3.339, 6.534, 20.636], [2.017, 4.857, 22.6], [8.52, 8.355, 24.17], [3.27, 1.347, 24.179], [7.594, 1.429, 20.46], [6.064, 6.61, 20.795], [7.264, 4.862, 22.584], [2.121, 1.449, 20.489], [4.421, 10.097, 24.604], [3.554, 1.53, 18.869], [9.667, 10.105, 24.596], [8.517, 1.355, 24.168], [7.261, 1.356, 22.582], [0.81, 10.212, 21.001], [6.195, 4.66, 18.819], [9.989, 1.358, 22.784], [4.734, 1.348, 22.782], [3.413, 3.087, 20.893], [6.397, 7.829, 18.503], [4.739, 4.851, 22.791], [3.27, 8.347, 24.179], [8.576, 3.127, 20.361], [7.558, 4.805, 20.44], [8.517, 4.855, 24.171], [10.063, 9.971, 19.433], [5.851, 10.101, 23.071], [5.862, 5.181, 16.226], [6.114, 3.203, 20.998], [0.653, 9.096, 12.27], [2.014, 1.36, 22.594], [4.738, 8.349, 22.788], [7.475, 2.614, 16.925], [7.227, 6.606, 24.55], [5.558, 7.904, 15.625], [0.608, 6.606, 23.079], [5.856, 6.601, 23.076], [3.273, 4.848, 24.184], [1.842, 5.33, 16.894], [8.635, 5.247, 18.362], [3.29, 10.241, 20.725], [2.416, 7.261, 14.67], [3.545, 6.617, 17.153], [0.924, 8.402, 19.152], [5.321, 10.02, 17.334], [1.773, 3.288, 17.132], [3.292, 4.696, 15.465], [10.144, 7.318, 14.04], [1.145, 1.61, 16.958], [9.646, 6.546, 15.639], [2.183, 0.845, 15.76], [6.095, 3.167, 13.372], [6.089, 1.481, 19.141], [4.414, 6.183, 15.435], [3.908, 8.427, 19.145], [4.456, 2.284, 14.87], [1.448, 7.57, 13.174], [9.826, 1.612, 16.3], [0.493, 3.595, 13.272], [8.904, 8.388, 18.928], [1.035, 5.193, 18.807], [8.598, 10.113, 20.798], [8.458, 4.982, 15.603], [3.624, 4.707, 18.913], [6.634, 8.784, 16.8], [7.445, 4.508, 17.085], [0.293, 6.884, 17.1]]}, "structure_after_r2SCAN": {"cell_angstrom": [10.5, 10.5, 30.0], "elements": "Si O O Si O O O O O O O O O O Si O O O O Si O Si O Si O O O Si O O Si O Si Si O O O O O Si O O Si Si Si Si Si O O O O O O Si Si O O O Si Si Si Si O O O O O O Si Si O O O O Hf O O Hf Hf O O Hf O O O O O Hf Hf O O Hf Hf O O Hf O O O O O Hf O O O Hf Hf Hf O O Hf O O O Hf O O O O O O O O Hf O Hf Hf Hf Hf O O O O O O O O Hf Hf Hf Hf O O O O O O O O O Nb Nb O O O Nb O Ba Nb O Ba O O O O O Nb Nb O", "tags": "1001111100110100100000001010110110011001000101000001100100111100111110012212212222211111122211212111212122211212122211221122112121112212122211111111111111111111111111111", "positions_angstrom": [[5.578, 5.486, 10.03], [6.033, 1.217, 6.431], [3.886, 8.082, 8.747], [6.633, 3.434, 11.985], [1.267, 1.143, 11.984], [9.41, 6.522, 10.788], [10.288, 0.322, 9.93], [7.03, 6.17, 10.229], [4.447, 2.524, 8.157], [1.002, 2.716, 5.394], [3.006, 2.755, 12.825], [7.247, 2.115, 11.2], [8.086, 0.843, 8.116], [1.294, 7.614, 9.779], [3.244, 1.565, 8.687], [6.092, 9.52, 7.963], [1.036, 6.08, 12.01], [9.304, 9.105, 8.165], [6.905, 5.936, 6.159], [1.547, 9.244, 5.998], [5.449, 5.414, 8.41], [9.769, 4.477, 8.626], [0.288, 3.91, 7.526], [2.596, 6.413, 6.121], [6.545, 0.024, 12.584], [10.462, 9.365, 5.718], [7.92, 10.122, 10.393], [6.982, 0.121, 7.133], [5.18, 8.368, 12.637], [5.635, 4.074, 10.822], [2.14, 1.703, 6.009], [7.899, 4.548, 12.124], [4.155, 7.188, 12.178], [4.805, 9.402, 8.934], [7.857, 9.764, 6.065], [8.796, 4.018, 9.835], [4.136, 6.117, 13.387], [8.753, 5.523, 7.936], [1.642, 5.239, 5.523], [2.861, 1.545, 11.825], [5.622, 3.816, 6.258], [9.032, 7.354, 6.102], [8.516, 5.862, 6.372], [7.713, 0.653, 11.652], [4.952, 2.414, 6.607], [0.037, 10.698, 11.561], [9.152, 8.893, 6.53], [4.192, 6.049, 6.101], [2.104, 0.169, 5.457], [2.278, 7.878, 5.416], [9.487, 4.816, 5.511], [2.97, 1.869, 10.234], [7.884, 0.97, 18.404], [5.515, 5.344, 6.774], [2.284, 7.912, 8.498], [5.27, 9.621, 10.43], [2.138, 6.531, 7.676], [2.01, 1.713, 7.645], [8.927, 10.353, 9.141], [7.7, 1.262, 16.804], [0.503, 6.361, 10.468], [8.295, 5.336, 10.76], [3.814, 0.082, 8.525], [1.738, 9.137, 7.601], [0.547, 5.066, 9.541], [9.204, 0.768, 12.328], [4.494, 6.436, 10.78], [3.903, 0.338, 12.305], [5.183, 9.852, 12.012], [0.465, 4.179, 5.936], [3.65, 2.209, 5.659], [2.766, 8.004, 12.042], [6.307, 10.18, 24.33], [1.06, 3.168, 24.348], [6.575, 8.338, 20.226], [1.06, 10.173, 24.336], [3.503, 6.665, 24.397], [1.524, 8.471, 20.336], [4.932, 3.169, 22.856], [8.747, 3.172, 24.394], [6.307, 3.176, 24.324], [-0.313, 10.174, 22.864], [8.749, 6.676, 24.388], [-0.154, 5.249, 15.223], [6.903, 10.552, 16.114], [7.762, 6.628, 20.47], [0.025, 3.157, 20.704], [3.894, 3.184, 19.211], [3.821, 6.613, 18.926], [1.059, 6.676, 24.346], [3.503, 3.163, 24.392], [-0.311, 3.175, 22.873], [1.233, 4.839, 20.293], [-0.071, 6.599, 20.763], [9.072, 4.923, 22.578], [3.867, 10.419, 18.953], [1.096, 8.421, 22.384], [0.187, 0.832, 18.53], [5.186, 9.991, 20.49], [7.639, 7.911, 15.954], [6.344, 8.423, 22.379], [9.298, 6.775, 19.046], [9.07, 8.425, 22.572], [2.446, 6.601, 20.416], [1.099, 4.926, 22.391], [7.602, 8.424, 23.961], [2.351, 1.416, 23.969], [6.682, 1.488, 20.242], [5.168, 6.682, 20.61], [6.345, 4.931, 22.375], [1.234, 1.514, 20.278], [3.502, 10.166, 24.394], [2.652, 1.616, 18.541], [8.748, 10.174, 24.387], [7.598, 1.424, 23.958], [6.342, 1.424, 22.372], [-0.063, 10.287, 20.815], [5.329, 4.747, 18.603], [9.071, 1.427, 22.574], [3.816, 1.417, 22.573], [2.526, 3.138, 20.641], [5.591, 7.845, 18.321], [3.821, 4.92, 22.582], [2.351, 8.415, 23.97], [7.662, 3.186, 20.174], [6.667, 4.881, 20.244], [7.599, 4.923, 23.961], [9.197, 10.048, 19.253], [4.933, 10.169, 22.862], [5.065, 4.987, 16.001], [5.195, 3.276, 20.774], [0.384, 9.229, 12.103], [1.095, 1.428, 22.384], [3.819, 8.417, 22.579], [6.884, 2.706, 16.666], [6.309, 6.675, 24.34], [4.927, 7.804, 15.535], [-0.31, 6.674, 22.87], [4.938, 6.67, 22.867], [2.354, 4.917, 23.974], [1.082, 5.413, 16.814], [7.788, 5.343, 18.256], [2.436, 10.342, 20.473], [2.063, 7.456, 14.581], [2.832, 6.624, 16.98], [0.059, 8.473, 18.996], [4.561, 10.028, 17.096], [0.839, 3.387, 16.933], [2.48, 4.733, 15.24], [9.811, 7.553, 13.895], [0.535, 1.625, 16.791], [9.044, 6.765, 15.401], [1.637, 1.08, 15.517], [6.05, 3.068, 13.388], [5.201, 1.583, 18.872], [3.686, 6.151, 15.252], [3.062, 8.499, 18.937], [4.422, 2.103, 14.876], [1.129, 7.729, 13.057], [9.206, 1.457, 16.17], [0.687, 3.613, 13.435], [8.028, 8.479, 18.714], [0.13, 5.261, 18.633], [7.718, 10.186, 20.612], [7.724, 5.262, 15.514], [2.694, 4.772, 18.671], [5.946, 8.8, 16.651], [6.717, 4.594, 16.878], [-0.435, 7.02, 16.948]]}, "run_times": ["melt and quench of 2 cells with the learned potential PET-MAD, 64 runs (169 atoms): 2,236 to 5,344 s each on 4 vCPUs (AMD EPYC, Intel Xeon).", "r²SCAN relaxation, 127 runs (169 atoms): 127 to 1,087 s each on 16 vCPUs (AMD EPYC, Intel Xeon).", "HSE06 single point, 4 runs (169 atoms): 777 to 958 s each on 16 vCPUs (Intel Xeon)."]}